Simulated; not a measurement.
{"material": "amorphous Al₀.₅P₀.₅O₁.₄₅N₀.₃₆ on InGaAs₂", "family": "amorphous insulators on silicon, germanium and other cubic channels", "design": {"channel": "InGaAs2", "host": "P", "guest": "Al", "share": 0.5, "nitrogen": 0.2}, "what": "one periodic stack of amorphous Al₀.₅P₀.₅O₁.₄₅N₀.₃₆ and InGaAs₂(001), with two interfaces", "formula": "Al30Ga24In24As40N24O96P30", "method": "A stack is periodic, with two abrupt interfaces on InGaAs₂(001), and has no native oxide, interlayer, hydrogen or fixed charge. Both of the channel's faces end in Ga and In. The insulator has just enough extra anions to take the electrons of the faces' cut bonds. The channel is an unstrained, ordered cell of eight atoms, and not a random alloy. The insulator was melted and quenched between the faces by the learned potential PET-MAD, with every mass set to 25 u, under restraints that keep the channel whole, its back bonds free of anions, the anions apart and the film unpolarised. Then r²SCAN relaxed it for up to about eight steps at one k-point, with the channel's inner planes held, and lined up the two sides by the potentials at their atoms. The insulator's edges are medians over 6 cells of the glass alone, which PET-MAD quenched and r²SCAN relaxed. They are from PBE0 with 1/ε∞ of exact exchange, in one snapshot of PET-MAD's zero-point and 300 K vibrations. The channel's edges are HSE06's at r²SCAN's lattice, with the valence edge raised as spin–orbit coupling raises r²SCAN's. The code is our DFT code, but for the channel's lattice and spin–orbit shift and the glass's ε∞, which are VASP's.", "check_against_measurements": {"summary": "This method failed its check, against internal photoemission from one group on 12 channels and photoemission from seven groups on silicon. Between channels, a change in the insulator's conduction edge over the channel's valence edge was 0.68 eV off (root mean square), where 0.5 was allowed and predicting no change gives 0.70. A change of insulator was 0.69 eV off for electrons, against 0.64, and 0.87 for holes, against 0.92. Without silica, both were about twice as far off as predicting no change. Against internal photoemission, the conduction edges of insulators other than silica lay 0.5 eV too low on silicon, on average, and 0.5 eV too high on germanium. Barriers for holes were 0.7 eV too high on average, and Al₂O₃'s and HfO₂'s on silicon 0.9 to 2.3 eV too high. Nine of the alloy channels weren't compared, SiGe among them. The channel's gap, which the barrier for electrons subtracts, is unchecked, as are the density, the permittivity and the bonds.", "properties": {}}, "caveats": ["The potential feels no long-range field, and it sets where the ions near the interface end up, and so the interface's dipole. Melting eight pairs again in r²SCAN moved their mean barriers by up to 0.7 eV, and the standard errors leave that out.", "A stack has a gap if r²SCAN gives it over 0.3 eV at its one k-point. The others are averaged in, and the mean is unsound if they are the majority.", "By our own rule, a cell is partly crystallised if its cations' strongest Bragg peak is over half a perfect crystal's. Glassy ones have 0.15 to 0.4 of it, and some lie between.", "The hybrid's gaps of these glasses can miss those of real films by about 2 eV either way. Silica's is 9.9 eV against a measured 8.9 (Afanas'ev and Stesmans, 2000)."], "against_photoemission": "This very pair wasn't compared. In the check's Al₂O₃ on InGaAs₂, the insulator's conduction edge over the channel's valence edge is 0.27 eV below one group's measured value, and the barrier for holes is 1.33 eV above what follows from that group's gap of the insulator. Nitrogen moves the valence edge, and this design may miss by another amount.", "this_stack": {"electron_barrier_ev": 4.309, "hole_barrier_ev": 2.546, "r2scan_gap_at_one_k_point_ev": 0.751}, "mean_of_all_stacks": {"electron_barrier_ev": 4.229, "hole_barrier_ev": 2.625, "percent_with_a_gap": 60.0}, "partly_crystallised": false, "strongest_bragg_peak_of_the_cations": 0.17, "mean_atom_of_the_channel_faces": {"bonds_to_insulator_anions": 1.938, "bonds_to_insulator_cations": 0.125, "bonds_along_the_face": 0.0, "share_with_under_four_bonds": 0.125}, "largest_force_left_ev_angstrom": 0.098, "quench_ps": 14.1, "structure_from_learned_potential": {"lattice_angstrom": [[11.782, 0.0, 0.0], [0.0, 11.782, 0.0], [0.0, 0.0, 34.961]], "sites_fractional": [["Ga", 0.0377, 0.0427, 0.4151], ["In", 0.2898, 0.3041, 0.4156], ["Ga", 0.9825, 0.4767, 0.4202], ["In", 0.25, 0.7589, 0.4238], ["Ga", 0.4572, 0.0021, 0.4171], ["In", 0.7758, 0.2728, 0.4252], ["Ga", 0.5092, 0.5077, 0.4118], ["In", 0.7051, 0.7089, 0.4155], ["As", 0.1169, 0.383, 0.3773], ["As", 0.3746, 0.1387, 0.3744], ["As", 0.1136, 0.8771, 0.3798], ["As", 0.3901, 0.645, 0.3764], ["As", 0.6214, 0.3648, 0.3784], ["As", 0.8901, 0.1393, 0.3772], ["As", 0.6017, 0.8781, 0.381], ["As", 0.8876, 0.6296, 0.3818], ["Ga", 0.0044, 0.2542, 0.3347], ["In", 0.2451, 0.9975, 0.3356], ["Ga", 0.9977, 0.752, 0.337], ["In", 0.257, 0.5118, 0.3369], ["Ga", 0.5052, 0.2517, 0.3348], ["In", 0.7509, 0.0009, 0.339], ["Ga", 0.5056, 0.7557, 0.3343], ["In", 0.7529, 0.5003, 0.3377], ["As", 0.1151, 0.125, 0.2949], ["As", 0.385, 0.375, 0.2949], ["As", 0.1151, 0.625, 0.2949], ["As", 0.385, 0.875, 0.2949], ["As", 0.6151, 0.125, 0.2949], ["As", 0.885, 0.375, 0.2949], ["As", 0.6151, 0.625, 0.2949], ["As", 0.885, 0.875, 0.2949], ["Ga", 0.0, 0.0, 0.2527], ["In", 0.25, 0.25, 0.2527], ["Ga", 0.0, 0.5, 0.2527], ["In", 0.25, 0.75, 0.2527], ["Ga", 0.5, 0.0, 0.2527], ["In", 0.75, 0.25, 0.2527], ["Ga", 0.5, 0.5, 0.2527], ["In", 0.75, 0.75, 0.2527], ["As", 0.1151, 0.375, 0.2106], ["As", 0.385, 0.125, 0.2106], ["As", 0.1151, 0.875, 0.2106], ["As", 0.385, 0.625, 0.2106], ["As", 0.6151, 0.375, 0.2106], ["As", 0.885, 0.125, 0.2106], ["As", 0.6151, 0.875, 0.2106], ["As", 0.885, 0.625, 0.2106], ["Ga", 0.0, 0.25, 0.1685], ["In", 0.25, 0.0, 0.1685], ["Ga", 0.0, 0.75, 0.1685], ["In", 0.25, 0.5, 0.1685], ["Ga", 0.5, 0.25, 0.1685], ["In", 0.75, 0.0, 0.1685], ["Ga", 0.5, 0.75, 0.1685], ["In", 0.75, 0.5, 0.1685], ["As", 0.1151, 0.125, 0.1264], ["As", 0.385, 0.375, 0.1264], ["As", 0.1151, 0.625, 0.1264], ["As", 0.385, 0.875, 0.1264], ["As", 0.6151, 0.125, 0.1264], ["As", 0.885, 0.375, 0.1264], ["As", 0.6151, 0.625, 0.1264], ["As", 0.885, 0.875, 0.1264], ["Ga", 0.0005, 0.0035, 0.0848], ["In", 0.2487, 0.2492, 0.0817], ["Ga", 0.9928, 0.5087, 0.083], ["In", 0.2422, 0.7548, 0.0831], ["Ga", 0.4975, 0.9998, 0.086], ["In", 0.7381, 0.2622, 0.0814], ["Ga", 0.4996, 0.494, 0.0817], ["In", 0.7625, 0.7375, 0.084], ["As", 0.1053, 0.3798, 0.0418], ["As", 0.3887, 0.1214, 0.0431], ["As", 0.1231, 0.8971, 0.0406], ["As", 0.3566, 0.6013, 0.0425], ["As", 0.6088, 0.3823, 0.0336], ["As", 0.8735, 0.1196, 0.044], ["As", 0.5974, 0.848, 0.0513], ["As", 0.877, 0.6121, 0.0356], ["Ga", 0.9896, 0.2494, 0.0037], ["In", 0.2997, 0.9825, 0.9925], ["Ga", 0.9897, 0.7687, 0.0089], ["In", 0.25, 0.4564, 0.9889], ["Ga", 0.5009, 0.2317, 0.9932], ["In", 0.7088, 0.9943, 0.014], ["Ga", 0.4545, 0.7423, 0.0059], ["In", 0.6916, 0.5229, 0.9673], ["O", 0.7963, 0.113, 0.9537], ["O", 0.1642, 0.2061, 0.5482], ["P", 0.4456, 0.2251, 0.6108], ["O", 0.193, 0.6425, 0.6996], ["Al", 0.6269, 0.0287, 0.7608], ["N", 0.2543, 0.0758, 0.942], ["P", 0.3515, 0.0262, 0.8189], ["N", 0.9907, 0.6462, 0.6731], ["P", 0.0854, 0.3103, 0.5485], ["N", 0.3682, 0.4855, 0.9398], ["O", 0.9854, 0.2921, 0.5749], ["O", 0.5556, 0.078, 0.4448], ["O", 0.7397, 0.2788, 0.9159], ["P", 0.6133, 0.8901, 0.5512], ["O", 0.694, 0.9768, 0.6509], ["O", 0.379, 0.167, 0.5786], ["O", 0.3315, 0.539, 0.5754], ["N", 0.4287, 0.8747, 0.9784], ["P", 0.2742, 0.7832, 0.8042], ["O", 0.7507, 0.1485, 0.554], ["O", 0.622, 0.5299, 0.574], ["O", 0.7408, 0.7478, 0.7186], ["Al", 0.6777, 0.6609, 0.6832], ["O", 0.2456, 0.5663, 0.4329], ["Al", 0.3692, 0.3412, 0.9174], ["N", 0.365, 0.3609, 0.5315], ["O", 0.4564, 0.3498, 0.8068], ["Al", 0.9189, 0.8934, 0.8128], ["O", 0.1268, 0.5435, 0.9524], ["O", 0.5993, 0.5986, 0.4408], ["O", 0.112, 0.8149, 0.6648], ["Al", 0.9089, 0.3268, 0.6159], ["O", 0.4678, 0.267, 0.944], ["P", 0.3358, 0.3768, 0.8252], ["N", 0.6683, 0.3713, 0.7974], ["Al", 0.5631, 0.0016, 0.6291], ["Al", 0.3081, 0.2075, 0.5373], ["O", 0.0681, 0.5116, 0.4651], ["P", 0.8476, 0.2167, 0.9344], ["O", 0.285, 0.074, 0.853], ["Al", 0.62, 0.623, 0.5328], ["O", 0.2519, 0.3123, 0.8011], ["Al", 0.0595, 0.8062, 0.4973], ["O", 0.7123, 0.8588, 0.8529], ["O", 0.2659, 0.8657, 0.8866], ["O", 0.4164, 0.4064, 0.4433], ["P", 0.7185, 0.2439, 0.5261], ["Al", 0.824, 0.812, 0.8796], ["O", 0.8423, 0.619, 0.5785], ["O", 0.8942, 0.3023, 0.9627], ["O", 0.7682, 0.2229, 0.8506], ["O", 0.8248, 0.844, 0.7773], ["N", 0.8701, 0.9268, 0.9132], ["P", 0.3988, 0.6138, 0.934], ["O", 0.7244, 0.1571, 0.6843], ["O", 0.1648, 0.76, 0.8263], ["P", 0.2386, 0.0192, 0.4728], ["P", 0.4015, 0.2467, 0.6922], ["O", 0.3994, 0.5183, 0.6554], ["N", 0.6776, 0.9096, 0.954], ["Al", 0.2741, 0.2042, 0.7654], ["O", 0.4075, 0.6497, 0.8893], ["O", 0.39, 0.7312, 0.628], ["P", 0.4675, 0.4898, 0.6924], ["O", 0.3946, 0.537, 0.7257], ["O", 0.5844, 0.7463, 0.6556], ["N", 0.8742, 0.3981, 0.4468], ["O", 0.1724, 0.0914, 0.4421], ["O", 0.1112, 0.695, 0.9005], ["O", 0.4573, 0.9653, 0.8336], ["O", 0.126, 0.9455, 0.7299], ["N", 0.7454, 0.9728, 0.7255], ["O", 0.8656, 0.8489, 0.9849], ["Al", 0.0352, 0.9275, 0.6889], ["P", 0.7638, 0.0339, 0.6836], ["N", 0.3878, 0.7455, 0.8252], ["N", 0.1522, 0.4211, 0.5616], ["O", 0.496, 0.1542, 0.6939], ["Al", 0.7926, 0.1184, 0.8178], ["N", 0.3, 0.2516, 0.7185], ["O", 0.1753, 0.6356, 0.6301], ["O", 0.2835, 0.688, 0.9449], ["O", 0.9285, 0.8439, 0.7154], ["N", 0.2655, 0.5271, 0.5033], ["O", 0.3285, 0.9886, 0.7136], ["N", 0.1604, 0.7139, 0.4751], ["Al", 0.6169, 0.2471, 0.7039], ["O", 0.7905, 0.7395, 0.9245], ["O", 0.9601, 0.7338, 0.5295], ["O", 0.6684, 0.0368, 0.8095], ["O", 0.5446, 0.1464, 0.6201], ["P", 0.1466, 0.9811, 0.7707], ["O", 0.7094, 0.1821, 0.4858], ["Al", 0.9473, 0.0308, 0.8867], ["O", 0.5455, 0.931, 0.5852], ["O", 0.6182, 0.186, 0.7542], ["P", 0.2092, 0.1994, 0.9556], ["Al", 0.4035, 0.4585, 0.4902], ["O", 0.1591, 0.1087, 0.7741], ["O", 0.7648, 0.9582, 0.4693], ["O", 0.7602, 0.651, 0.5143], ["N", 0.506, 0.6742, 0.9542], ["O", 0.0839, 0.1819, 0.9679], ["N", 0.6288, 0.0982, 0.8893], ["Al", 0.3978, 0.8109, 0.8733], ["O", 0.8945, 0.0271, 0.837], ["P", 0.2683, 0.4615, 0.5458], ["O", 0.0389, 0.3178, 0.5073], ["O", 0.9235, 0.0446, 0.6004], ["N", 0.2692, 0.9277, 0.7942], ["O", 0.9513, 0.8014, 0.8514], ["Al", 0.7469, 0.5169, 0.6022], ["N", 0.5239, 0.925, 0.7474], ["O", 0.3793, 0.1187, 0.7903], ["O", 0.5822, 0.7663, 0.5418], ["Al", 0.1073, 0.8164, 0.8698], ["P", 0.9107, 0.5594, 0.6562], ["P", 0.5738, 0.3892, 0.8282], ["P", 0.148, 0.6652, 0.9412], ["Al", 0.6565, 0.0631, 0.9395], ["O", 0.7404, 0.9054, 0.5603], ["O", 0.9518, 0.8624, 0.4672], ["N", 0.4954, 0.3553, 0.6933], ["Al", 0.3185, 0.6657, 0.7241], ["O", 0.8137, 0.2096, 0.7779], ["Al", 0.5373, 0.8347, 0.9436], ["P", 0.1199, 0.6863, 0.6667], ["O", 0.4882, 0.3429, 0.6], ["O", 0.9426, 0.0702, 0.4567], ["O", 0.5469, 0.517, 0.8363], ["N", 0.4078, 0.7798, 0.7018], ["N", 0.5815, 0.3207, 0.8672], ["Al", 0.919, 0.4005, 0.4962], ["O", 0.3177, 0.5057, 0.8218], ["O", 0.4626, 0.9194, 0.6531], ["Al", 0.6071, 0.9652, 0.8557], ["P", 0.8752, 0.635, 0.5361], ["O", 0.2247, 0.285, 0.9225], ["Al", 0.2283, 0.0093, 0.8955], ["O", 0.5956, 0.1081, 0.9826], ["O", 0.7216, 0.3395, 0.7275], ["O", 0.0856, 0.9711, 0.8825], ["O", 0.5208, 0.5189, 0.514], ["O", 0.271, 0.2598, 0.9893], ["O", 0.364, 0.2383, 0.646], ["P", 0.9652, 0.0827, 0.6407], ["P", 0.7105, 0.2841, 0.7669], ["O", 0.3052, 0.1043, 0.4979], ["P", 0.8056, 0.8583, 0.9454], ["O", 0.093, 0.7514, 0.9679], ["O", 0.3285, 0.945, 0.4491], ["P", 0.6694, 0.226, 0.879], ["O", 0.0814, 0.0343, 0.6506], ["O", 0.5822, 0.5508, 0.6938], ["P", 0.4214, 0.9106, 0.7222], ["Al", 0.3194, 0.599, 0.6224], ["O", 0.5172, 0.8712, 0.8948], ["Al", 0.6452, 0.0437, 0.4804], ["O", 0.9131, 0.9953, 0.5216], ["O", 0.9302, 0.5269, 0.522], ["O", 0.7773, 0.3754, 0.6041], ["O", 0.9304, 0.1738, 0.9036], ["P", 0.812, 0.8494, 0.7335], ["Al", 0.8325, 0.0244, 0.5628], ["Al", 0.4213, 0.5989, 0.8398], ["O", 0.6029, 0.2946, 0.5352], ["O", 0.0497, 0.9343, 0.7943], ["O", 0.95, 0.2113, 0.6437], ["O", 0.2652, 0.7263, 0.7653], ["N", 0.7804, 0.5799, 0.6518], ["Al", 0.5265, 0.4117, 0.5563], ["O", 0.8052, 0.3358, 0.5215], ["O", 0.1581, 0.9389, 0.4941], ["P", 0.4616, 0.7897, 0.6586], ["N", 0.8955, 0.0195, 0.674], ["P", 0.8908, 0.9721, 0.4794], ["P", 0.1797, 0.5794, 0.4707], ["O", 0.5815, 0.9658, 0.5168], ["O", 0.345, 0.3468, 0.867], ["O", 0.9616, 0.4505, 0.641]]}, "structure_after_r2scan": {"lattice_angstrom": [[11.782, 0.0, 0.0], [0.0, 11.782, 0.0], [0.0, 0.0, 34.961]], "sites_fractional": [["Ga", 0.0484, 0.0341, 0.4159], ["In", 0.2939, 0.3381, 0.4182], ["Ga", 0.9859, 0.4762, 0.4213], ["In", 0.2675, 0.7631, 0.4238], ["Ga", 0.4658, 0.0055, 0.4169], ["In", 0.7856, 0.2666, 0.4275], ["Ga", 0.5287, 0.507, 0.4144], ["In", 0.7127, 0.7196, 0.4178], ["As", 0.114, 0.3779, 0.3768], ["As", 0.3736, 0.1512, 0.3791], ["As", 0.1232, 0.8733, 0.3796], ["As", 0.3945, 0.635, 0.3786], ["As", 0.6324, 0.3623, 0.3791], ["As", 0.8971, 0.1337, 0.3786], ["As", 0.6017, 0.8774, 0.3798], ["As", 0.8911, 0.6331, 0.3834], ["Ga", 0.0027, 0.2521, 0.3346], ["In", 0.2522, 0.0058, 0.3372], ["Ga", 0.0007, 0.753, 0.3373], ["In", 0.2543, 0.5088, 0.337], ["Ga", 0.5057, 0.2521, 0.3364], ["In", 0.7522, 0.0018, 0.3395], ["Ga", 0.5027, 0.7524, 0.3348], ["In", 0.7571, 0.5037, 0.3384], ["As", 0.1151, 0.125, 0.2949], ["As", 0.385, 0.375, 0.2949], ["As", 0.1151, 0.625, 0.2949], ["As", 0.385, 0.875, 0.2949], ["As", 0.6151, 0.125, 0.2949], ["As", 0.885, 0.375, 0.2949], ["As", 0.6151, 0.625, 0.2949], ["As", 0.885, 0.875, 0.2949], ["Ga", 0.0, 0.0, 0.2527], ["In", 0.25, 0.25, 0.2527], ["Ga", 0.0, 0.5, 0.2527], ["In", 0.25, 0.75, 0.2527], ["Ga", 0.5, 0.0, 0.2527], ["In", 0.75, 0.25, 0.2527], ["Ga", 0.5, 0.5, 0.2527], ["In", 0.75, 0.75, 0.2527], ["As", 0.1151, 0.375, 0.2106], ["As", 0.385, 0.125, 0.2106], ["As", 0.1151, 0.875, 0.2106], ["As", 0.385, 0.625, 0.2106], ["As", 0.6151, 0.375, 0.2106], ["As", 0.885, 0.125, 0.2106], ["As", 0.6151, 0.875, 0.2106], ["As", 0.885, 0.625, 0.2106], ["Ga", 0.0, 0.25, 0.1685], ["In", 0.25, 0.0, 0.1685], ["Ga", 0.0, 0.75, 0.1685], ["In", 0.25, 0.5, 0.1685], ["Ga", 0.5, 0.25, 0.1685], ["In", 0.75, 0.0, 0.1685], ["Ga", 0.5, 0.75, 0.1685], ["In", 0.75, 0.5, 0.1685], ["As", 0.1151, 0.125, 0.1264], ["As", 0.385, 0.375, 0.1264], ["As", 0.1151, 0.625, 0.1264], ["As", 0.385, 0.875, 0.1264], ["As", 0.6151, 0.125, 0.1264], ["As", 0.885, 0.375, 0.1264], ["As", 0.6151, 0.625, 0.1264], ["As", 0.885, 0.875, 0.1264], ["Ga", 0.0017, 0.0022, 0.0852], ["In", 0.2514, 0.2461, 0.0822], ["Ga", 0.9944, 0.5018, 0.0828], ["In", 0.2424, 0.7551, 0.0839], ["Ga", 0.501, 0.9962, 0.0863], ["In", 0.7437, 0.2591, 0.0815], ["Ga", 0.4959, 0.4989, 0.0832], ["In", 0.7655, 0.7358, 0.0851], ["As", 0.1107, 0.3771, 0.0422], ["As", 0.3899, 0.1134, 0.0434], ["As", 0.1282, 0.8985, 0.041], ["As", 0.3547, 0.6005, 0.0438], ["As", 0.5951, 0.3723, 0.0342], ["As", 0.877, 0.1166, 0.044], ["As", 0.6023, 0.8442, 0.0524], ["As", 0.8786, 0.6142, 0.0343], ["Ga", 0.9978, 0.2437, 0.0049], ["In", 0.3039, 0.9708, 0.9912], ["Ga", 0.0041, 0.7658, 0.0081], ["In", 0.2607, 0.4474, 0.9907], ["Ga", 0.4949, 0.2118, 0.9907], ["In", 0.7168, 0.9875, 0.0145], ["Ga", 0.4581, 0.7417, 0.0093], ["In", 0.6607, 0.5523, 0.9914], ["O", 0.8044, 0.1066, 0.9558], ["O", 0.1875, 0.1915, 0.5497], ["P", 0.4699, 0.2106, 0.6109], ["O", 0.2152, 0.6341, 0.7026], ["Al", 0.646, 0.0165, 0.7612], ["N", 0.2634, 0.0718, 0.9426], ["P", 0.3625, 0.0201, 0.8193], ["N", 0.0139, 0.6261, 0.677], ["P", 0.1083, 0.2951, 0.5496], ["N", 0.3889, 0.4673, 0.9462], ["O", 0.0077, 0.274, 0.5755], ["O", 0.5711, 0.0633, 0.4465], ["O", 0.7531, 0.2707, 0.9165], ["P", 0.6331, 0.8756, 0.5525], ["O", 0.7143, 0.9619, 0.6516], ["O", 0.4041, 0.1532, 0.5785], ["O", 0.3494, 0.5277, 0.5769], ["N", 0.4338, 0.8633, 0.9773], ["P", 0.2929, 0.7713, 0.8066], ["O", 0.7691, 0.131, 0.5547], ["O", 0.6464, 0.5174, 0.5756], ["O", 0.7592, 0.734, 0.7203], ["Al", 0.699, 0.6463, 0.6843], ["O", 0.2563, 0.523, 0.4338], ["Al", 0.3774, 0.331, 0.9177], ["N", 0.3863, 0.3495, 0.5335], ["O", 0.4749, 0.3401, 0.8077], ["Al", 0.9375, 0.8832, 0.8134], ["O", 0.1469, 0.5351, 0.952], ["O", 0.6107, 0.6054, 0.4431], ["O", 0.1291, 0.7997, 0.6661], ["Al", 0.9319, 0.3131, 0.616], ["O", 0.4732, 0.2452, 0.9414], ["P", 0.3547, 0.3693, 0.8258], ["N", 0.6877, 0.3591, 0.7973], ["Al", 0.5836, 0.9857, 0.6296], ["Al", 0.3303, 0.1936, 0.5376], ["O", 0.0754, 0.5037, 0.4677], ["P", 0.8584, 0.208, 0.9357], ["O", 0.2942, 0.0709, 0.8525], ["Al", 0.644, 0.6096, 0.5341], ["O", 0.2715, 0.3053, 0.801], ["Al", 0.0819, 0.787, 0.4964], ["O", 0.728, 0.8477, 0.8537], ["O", 0.2837, 0.8665, 0.8877], ["O", 0.443, 0.4032, 0.446], ["P", 0.7425, 0.2271, 0.5264], ["Al", 0.8394, 0.8013, 0.8803], ["O", 0.8656, 0.6106, 0.581], ["O", 0.9044, 0.2947, 0.9638], ["O", 0.7876, 0.2127, 0.8515], ["O", 0.8439, 0.8331, 0.7784], ["N", 0.881, 0.9193, 0.9138], ["P", 0.421, 0.5932, 0.936], ["O", 0.7435, 0.1432, 0.685], ["O", 0.1815, 0.7509, 0.8278], ["P", 0.2516, 0.004, 0.4743], ["P", 0.4215, 0.2332, 0.6921], ["O", 0.4194, 0.5054, 0.6568], ["N", 0.6899, 0.9022, 0.9565], ["Al", 0.294, 0.196, 0.7652], ["O", 0.4478, 0.6123, 0.8936], ["O", 0.4095, 0.7184, 0.6304], ["P", 0.4884, 0.4763, 0.6934], ["O", 0.4157, 0.5219, 0.7272], ["O", 0.606, 0.7316, 0.6567], ["N", 0.8858, 0.3912, 0.4491], ["O", 0.1802, 0.0745, 0.4456], ["O", 0.129, 0.6957, 0.9039], ["O", 0.4661, 0.9578, 0.838], ["O", 0.1433, 0.932, 0.7312], ["N", 0.7639, 0.9598, 0.7263], ["O", 0.8795, 0.8434, 0.9851], ["Al", 0.0536, 0.9135, 0.6895], ["P", 0.7828, 0.0202, 0.6841], ["N", 0.4028, 0.7364, 0.8305], ["N", 0.1741, 0.4049, 0.5647], ["O", 0.5148, 0.1402, 0.6951], ["Al", 0.8114, 0.1106, 0.8177], ["N", 0.3183, 0.2394, 0.7179], ["O", 0.1964, 0.62, 0.633], ["O", 0.3092, 0.6734, 0.9441], ["O", 0.9469, 0.8308, 0.7163], ["N", 0.2807, 0.5128, 0.5049], ["O", 0.3476, 0.9704, 0.7165], ["N", 0.1817, 0.6952, 0.4715], ["Al", 0.6361, 0.234, 0.704], ["O", 0.8021, 0.7321, 0.926], ["O", 0.9874, 0.7133, 0.5299], ["O", 0.686, 0.0287, 0.8104], ["O", 0.5672, 0.1308, 0.6212], ["P", 0.1649, 0.9706, 0.7714], ["O", 0.7288, 0.165, 0.4862], ["Al", 0.9595, 0.0226, 0.8873], ["O", 0.5633, 0.913, 0.5866], ["O", 0.6386, 0.1738, 0.7548], ["P", 0.2179, 0.1945, 0.9566], ["Al", 0.4249, 0.4494, 0.4929], ["O", 0.1803, 0.0981, 0.7746], ["O", 0.7799, 0.9337, 0.4705], ["O", 0.785, 0.6355, 0.5161], ["N", 0.5276, 0.6591, 0.9606], ["O", 0.0956, 0.1737, 0.9712], ["N", 0.6464, 0.0902, 0.8897], ["Al", 0.4185, 0.8366, 0.87], ["O", 0.9095, 0.0168, 0.8379], ["P", 0.2875, 0.448, 0.5477], ["O", 0.0656, 0.3064, 0.508], ["O", 0.9428, 0.0294, 0.6015], ["N", 0.2861, 0.9173, 0.796], ["O", 0.9683, 0.793, 0.8529], ["Al", 0.7712, 0.5042, 0.6035], ["N", 0.5413, 0.9111, 0.7521], ["O", 0.3987, 0.1097, 0.7912], ["O", 0.6042, 0.7521, 0.5424], ["Al", 0.1233, 0.8105, 0.8707], ["P", 0.9336, 0.5442, 0.6578], ["P", 0.5933, 0.3808, 0.8276], ["P", 0.1719, 0.6574, 0.9427], ["Al", 0.6663, 0.0559, 0.9402], ["O", 0.7593, 0.8908, 0.5628], ["O", 0.9712, 0.8441, 0.4677], ["N", 0.5158, 0.3415, 0.6939], ["Al", 0.3422, 0.6523, 0.7262], ["O", 0.8345, 0.2001, 0.7782], ["Al", 0.5511, 0.8253, 0.9453], ["P", 0.1407, 0.6716, 0.6692], ["O", 0.5149, 0.3279, 0.6009], ["O", 0.9506, 0.0522, 0.4571], ["O", 0.5701, 0.509, 0.8349], ["N", 0.4329, 0.7654, 0.7041], ["N", 0.5999, 0.3135, 0.8672], ["Al", 0.9443, 0.388, 0.4971], ["O", 0.3398, 0.4987, 0.824], ["O", 0.485, 0.9059, 0.6554], ["Al", 0.6316, 0.9602, 0.8559], ["P", 0.8988, 0.6187, 0.5384], ["O", 0.2302, 0.281, 0.9238], ["Al", 0.2382, 0.0079, 0.8955], ["O", 0.6014, 0.0979, 0.9834], ["O", 0.7414, 0.3271, 0.7272], ["O", 0.0976, 0.9632, 0.884], ["O", 0.5434, 0.5075, 0.5162], ["O", 0.2823, 0.2549, 0.99], ["O", 0.3867, 0.2244, 0.6459], ["P", 0.9849, 0.0689, 0.6414], ["P", 0.73, 0.2728, 0.7666], ["O", 0.3212, 0.086, 0.4994], ["P", 0.8172, 0.8516, 0.946], ["O", 0.1265, 0.7388, 0.9732], ["O", 0.3407, 0.9326, 0.449], ["P", 0.6867, 0.2186, 0.8788], ["O", 0.1008, 0.0204, 0.6517], ["O", 0.6029, 0.5372, 0.6954], ["P", 0.4434, 0.8955, 0.7246], ["Al", 0.34, 0.5863, 0.6238], ["O", 0.5379, 0.8622, 0.8969], ["Al", 0.6636, 0.0265, 0.4808], ["O", 0.9292, 0.9758, 0.5222], ["O", 0.9491, 0.5054, 0.5276], ["O", 0.8005, 0.3626, 0.6045], ["O", 0.9436, 0.1632, 0.9062], ["P", 0.8305, 0.836, 0.7344], ["Al", 0.8523, 0.0087, 0.5637], ["Al", 0.4451, 0.5903, 0.843], ["O", 0.6298, 0.2843, 0.5353], ["O", 0.0679, 0.9281, 0.796], ["O", 0.97, 0.1973, 0.6444], ["O", 0.2913, 0.7123, 0.7682], ["N", 0.8031, 0.5654, 0.6537], ["Al", 0.5529, 0.3985, 0.5574], ["O", 0.8355, 0.3118, 0.5218], ["O", 0.178, 0.9173, 0.496], ["P", 0.4839, 0.7762, 0.6603], ["N", 0.9152, 0.0065, 0.6752], ["P", 0.9067, 0.9513, 0.4801], ["P", 0.1953, 0.5589, 0.4708], ["O", 0.6017, 0.953, 0.5186], ["O", 0.3588, 0.3362, 0.8676], ["O", 0.984, 0.4371, 0.6411]]}, "definitions": "The barrier for holes is the channel's valence edge less the insulator's, and that for electrons is the insulator's conduction edge less the channel's. By our own rule, the glass's valence edge passes over one filled level for every 20 anions, which in oxides usually puts it 0.2 to 0.7 eV under the highest, and with nitrogen can put it further. Its conduction edge passes over up to as many empty levels that are spread over fewer than ten atoms.", "run_times": ["r²SCAN and HSE06 on the channel's crystal in our DFT code (8 atoms): 279 s on 16 vCPUs (AMD EPYC).", "melt, quench and vibrations of the glass with PET-MAD, 6 runs (118 atoms): 2,009 to 2,146 s each on 4 vCPUs (AMD EPYC).", "r²SCAN relaxation of the glass in our DFT code, 6 runs (118 atoms): 98 to 514 s each on 16 vCPUs (AMD EPYC, Intel Xeon).", "levels of the glass in our DFT code, once with HSE06 and twice with dielectric-dependent PBE0, 6 runs (118 atoms): 332 to 387 s each on 16 vCPUs (AMD EPYC, Intel Xeon).", "melt and quench of the insulator on the channel with PET-MAD, 10 runs (268 atoms): 627 to 3,423 s each on 16 vCPUs (AMD EPYC, Intel Xeon).", "r²SCAN relaxation of the stack in our DFT code, 10 runs (268 atoms): 294 to 1,040 s each on 16 vCPUs (AMD EPYC, Intel Xeon)."]}